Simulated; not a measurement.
{"formula": "CdZn4Se5", "space_group": "R3m", "property": "a calculation that gave no result", "of": {"calculation": "a search for hops in a learned potential", "settings": {"ion": "Se", "by": "interstitial"}}, "method": {"name": "a search for hops in a learned potential, for the crystal as relaxed in r²SCAN", "program": "UPET 0.3.1, and the DFT code"}, "notes": ["The remaining notes are on the crystal's structure and ground state.", "The gap in r²SCAN is typically 20 to 30% too narrow, by our tests."], "caution": "The crystal's structure or ground state is in some doubt; see the notes after the results.", "structure": {"cell": {"a": 4.061, "c": 50.14}, "sites": [["Cd", "3a", 0, 0, 0], ["Zn", "3a", 0, 0, 0.1979], ["Zn", "3a", 0, 0, 0.4018], ["Zn", "3a", 0, 0, 0.5958], ["Zn", "3a", 0, 0, 0.7998], ["Se", "3a", 0, 0, 0.0526], ["Se", "3a", 0, 0, 0.2468], ["Se", "3a", 0, 0, 0.4507], ["Se", "3a", 0, 0, 0.6445], ["Se", "3a", 0, 0, 0.8487]], "relaxed_in": "r²SCAN", "starting_structure": "a calculated one from the Alexandria database"}, "ground_state": {"method": "r²SCAN", "program": "dft", "energy_above_hull_meV_per_atom": 17, "magnetic_order": "none"}, "notes_on_the_results": {"notes": ["No barrier is given for interstitial Se, since the learned potential PET-MAD lets the extra Se bond to another, as a neutral atom would and an ion wouldn't, so it may have missed the ion's own hops. So DFT had no sound path to calculate. The search ran in the learned potential PET-MAD, in a supercell of 70 atoms that repeats every 10.7 Å, with the crystal's lattice held. The interstitial and its saddles were then relaxed again in a cell of 280 atoms (20.8 Å), whose energies are given. The potential has no notion of charge. The interstitial can rest in several forms. Form A is a pair of Se atoms 2.37 Å apart that share one Se1 site. Form B, which is 0.26 eV higher, is at (0.33, 0.16, 0.02), with 1 Cd at 2.55 Å, 2 more Cd at 3.13 Å, 2 Zn at 3.18 Å, 1 Se at 2.38 Å and 1 more Se at 3.01 Å. Form C, which is 0.36 eV higher, is a pair of Se atoms 2.40 Å apart that share one Se4 site. Form D, which is 0.42 eV higher, is a pair of Se atoms 2.35 Å apart that share one Se2 site. Energies are counted from the interstitial's lowest form. The interstitial's lowest hops are one from form A to form A, in which 2 atoms move, but not in step, by 1.72 and 0.77 Å, with its saddle at 0.12 eV; one from form A to form A, in which 3 atoms move together, by 1.84, 1.36 and 1.23 Å, at 0.25 eV; one from form A to form B, in which 2 atoms move, but not in step, by 1.23 and 0.90 Å, at 0.32 eV; one from form B to form B, of 1.98 Å along a, at 0.33 eV; one from form D to form D, of 0.83 Å along a, at 0.46 eV. Of 16 candidate hops, 9 were followed to a saddle, and 1 of those proved to be several hops in a row. As the potential relaxes them, without DFT, the hops that it followed to a saddle cross the crystal in the ab plane at 0.25 eV. That figure doesn't count as a value. Every barrier, place, length and energy here, but the perfect crystal's, comes from structures that the learned potential relaxed and DFT didn't. In the supercell the potential has 0.28 eV for the saddle that limits its own easiest path, and on the same structures, with no atom moved, a second potential, PET-OMat, has 0.21 eV.", "The remaining notes are on the crystal's structure and ground state.", "Another structure of this formula, one from the Materials Project in space group I-4m2, lies 8 meV per atom below the crystal."]}, "run_times": {"this_calculation": ["The learned potential PET-MAD, relaxations and nudged elastic bands for an interstitial's hops, then single points of the smaller cell in PET-OMat (71 atoms, at least 9 paths, minima and saddles relaxed again with 281 atoms): 6.1 min on 16 vCPUs (AMD EPYC)."]}}